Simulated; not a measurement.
{"series": "H2* + O* → OH* + H* on Ru(0001)", "what_changes": "the layer that covers the face", "about": "These values are gathered from the members' own records, and the series may have further members that aren't given here. A pair of members is compared in the methods that have both. The methods disagree on it if two put it in opposite orders, each by more than any stated margin, and it's otherwise too close to tell if one is within that margin. Signs are counted likewise. A percentage is null where the mean size is within the margin. Agreement between methods doesn't show that they're right.", "quantities": [{"quantity": "the top above the reactants, in eV", "methods_and_checks": ["Plane-wave PAW DFT. rev-vdW-DF2 made the structures and vibrations, from starts that learned potentials proposed, and r²SCAN+rVV10, optB88-vdW and RPBE are single points on those structures. optB88-vdW is close kin to rev-vdW-DF2, so their agreement shows little. RPBE has no dispersion, so it binds large fragments too weakly, to the slab and to each other. A star marks what is adsorbed. Energies are electronic, with no zero-point energy unless they say so. PET-MAD ran with D3 dispersion. A covered cell keeps its whole layer, and no barrier to getting through that is counted. Against 15 barriers of small molecules on Ru, Rh, Ir and NiAl, derived from measurements (three are those of functionals that match molecular beams, one of them RPBE), the mean absolute error was 0.41 eV (46% of the mean size) in rev-vdW-DF2, 0.50 (55%) in r²SCAN+rVV10, 0.35 (39%) in optB88-vdW and 0.16 (18%) in RPBE. On average rev-vdW-DF2 put the 7 from the gas 0.56 eV (77%) too low, the 5 splittings on the surface 0.29 eV (31%) too low and the 3 recombinations 0.28 eV (22%) too high. In rev-vdW-DF2, 29 differences between them of over 0.2 eV (0.87 on average) were 58% off, and 86% had the right sign. So rev-vdW-DF2 missed our pass mark (0.2 eV and 25%, with differences under 50% off and 85% right in sign). RPBE met it. Trends between faces are barely tested. No measured case had a halogen, a precursor or a large ligand, or was on Mo or a silicide. That check is of clean faces. Among spectators only two values were checked, water's binding among O on Ru and CO's barrier to burning among O on Rh (with 0.44 of a layer, against the measured 0.5), and the mean absolute error was 0.18 eV (20% of the mean size) in rev-vdW-DF2, 0.33 (37%) in r²SCAN+rVV10, 0.18 (21%) in optB88-vdW and 0.27 (30%) in RPBE. These are too few for a pass."], "members": [{"member": "none", "rev-vdW-DF2": 1.13, "r²SCAN+rVV10": 1.28, "optB88-vdW": 1.12, "RPBE": 1.08}, {"member": "O*, 8 in the cell, or 7.9 a nm²", "note": "Its own record lists doubts.", "rev-vdW-DF2": 0.71, "r²SCAN+rVV10": 0.75, "optB88-vdW": 0.71, "RPBE": 0.76}, {"member": "O*, 12 in the cell, or 11.8 a nm²", "note": "Its own record lists doubts.", "rev-vdW-DF2": 0.87, "r²SCAN+rVV10": 0.74, "optB88-vdW": 0.97, "RPBE": 1.15}], "agreement": {"margin": 0.05, "all methods but RPBE": {"on_each_member's_sign": {"agree": 3, "disagree": 0}, "on_each_pair's_order": {"agree": 2, "disagree": 0, "too_close_to_tell": 1}}, "all methods": {"on_each_member's_sign": {"agree": 3, "disagree": 0}, "on_each_pair's_order": {"agree": 1, "disagree": 1, "too_close_to_tell": 1}}, "r²SCAN+rVV10 against rev-vdW-DF2": {"on_each_member's_sign": {"agree": 3, "disagree": 0}, "on_each_pair's_order": {"agree": 2, "disagree": 0, "too_close_to_tell": 1}, "mean_difference": 0.02, "mean_absolute_difference_as_percent_of_the_mean_size": 11.8, "mean_absolute_difference_in_changes_between_members_as_percent_of_their_mean_size": 66.7}, "optB88-vdW against rev-vdW-DF2": {"on_each_member's_sign": {"agree": 3, "disagree": 0}, "on_each_pair's_order": {"agree": 3, "disagree": 0}, "mean_difference": 0.03, "mean_absolute_difference_as_percent_of_the_mean_size": 4.1, "mean_absolute_difference_in_changes_between_members_as_percent_of_their_mean_size": 26.2}, "RPBE against rev-vdW-DF2": {"on_each_member's_sign": {"agree": 3, "disagree": 0}, "on_each_pair's_order": {"agree": 2, "disagree": 1}, "mean_difference": 0.0933, "mean_absolute_difference_as_percent_of_the_mean_size": 14.0, "mean_absolute_difference_in_changes_between_members_as_percent_of_their_mean_size": 78.6}}}]}